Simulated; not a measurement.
{"formula": "Ce3AgGeS7", "space_group": "P6_3", "property": "magnetic ordering temperature, exchange couplings and magnons", "method": {"name": "r²SCAN fit to collinear orders' energies, with a classical Monte Carlo", "program": "The DFT code and UppASD 6.0.2", "known_error": "Our tests had too few crystals with such spins to give its error."}, "notes": ["These values belong to the calculated collinear order, which may well not be the real one, and another order would have others.", "The Curie–Weiss temperature is much rougher than an ordering temperature, and can have the wrong sign where couplings compete.", "With the same couplings, quantum spins S would have mean-field and Curie–Weiss temperatures (S + 1)/S times as large as these classical ones.", "The remaining notes are on the crystal's structure and ground state.", "r²SCAN leaves the 4f electron of trivalent Ce at the Fermi level, which can make an insulator a metal. A partly filled 4f shell has several states in r²SCAN, and a calculation can end in one that is up to 0.1 eV per atom above the lowest.", "r²SCAN can choose the wrong magnetic order, or give one to a crystal that really has none."], "caution": "Some of these results are doubtful; see the notes after them.", "values": {"curie_temperature_K": null}, "structure": {"cell": {"a": 10.391, "c": 5.852}, "sites": [["Ag", "2a", 0, 0, 0], ["Ce", "6c", 0.1265, 0.3595, 0.4456], ["Ge", "2b", "1/3", "2/3", 0.8602], ["S", "2b", "1/3", "2/3", 0.2341], ["S", "6c", 0.0935, 0.2665, 0.9643], ["S", "6c", 0.1089, 0.587, 0.7086]], "relaxed_in": "r²SCAN", "starting_structure": "a calculated one from the Materials Project"}, "ground_state": {"method": "r²SCAN", "program": "dft", "energy_above_hull_meV_per_atom": 0, "magnetic_order": "ferromagnetic", "kind_of_order_is_decided_in_this_method": false}, "notes_on_the_results": {"notes": ["The fit is too poor for any of the figures below to be given as a value. Such a misfit comes from couplings of more than two spins, from orbitals that are filled differently in different orders, or from longer couplings than could be fitted.", "The couplings are from the energies of collinear orders, with the relaxed crystal held. 30 runs were made, in cells of up to 48 atoms, of which 11 are left out, for moments that changed their sizes or directions. The k-meshes have 24 to 45 points.", "They are fitted to E = −Σ J e·e over pairs of unit vectors, so a positive J favours parallel spins. There are 7 couplings, out to 7.2 Å, which take in those of longer bonds. Of the couplings, 5 are too small to tell from none, and taken as none. The fit misses the energies by 1.1 meV per spin, where those energies span 5.3 meV per spin. The spins are Ce 1.0 μB, by the orders' net moments. Spin–orbit coupling is left out, and the functional describes the f moments of Ce badly, so what follows may be far from the truth.", "The chief couplings in meV, each with the first atom's number of such neighbours: Ce–Ce +0.95 (2 at 4.40 Å), +1.10 (2 at 5.63 Å).", "All of one atom's couplings add up to: Ce +4.10 meV.", "In the model this order is stable against every small turn, so no spiral, canting or other order lies lower.", "In a classical Monte Carlo (UppASD) it orders at 10 K, against 16 K in mean field. The Curie–Weiss temperature is +16 K for these classical spins.", "Magnons, by UppASD's linear spin-wave theory without anisotropy: their band is 16 meV wide, and the stiffness D of ħω = Dq² is 25 meV Å², the geometric mean of three principal values that run from 21 to 35. That is an exchange stiffness A of 0.11 pJ/m.", "The remaining notes are on the crystal's structure and ground state.", "The magnetic order is undecided, since the lowest states are too close to rank with confidence.", "Beside the open 4f shell of trivalent Ce, the gap in r²SCAN usually opens at the 4f levels, and one of this size was typically a third of HSE06's in our tests."]}, "run_times": {"this_property": ["r²SCAN single point, 25 runs (spin-polarised): from 8.2 min (24 atoms, 45 k-points) to 92 min (48 atoms, 24 k-points) on 16 vCPUs (AMD EPYC), summing to 23 h.", "r²SCAN single point, 5 runs (48 atoms, 24 k-points, spin-polarised): 74 min to 1.8 h each on 32 vCPUs (AMD EPYC), summing to 8.0 h.", "r²SCAN single point, with its SCF unconverged, 7 runs (spin-polarised): from 11 min (24 atoms, 45 k-points) to 31 min (48 atoms, 24 k-points) on 16 vCPUs (AMD EPYC), summing to 2.5 h.", "r²SCAN single point, stopped by an error (48 atoms, 24 k-points, spin-polarised): 44 min on 16 vCPUs (AMD EPYC).", "UppASD, classical Heisenberg Monte Carlo temperature scan with the model's ground state and spin waves (6 spins and 12 couplings per cell, supercells of some thousands of spins): 23 s on 16 vCPUs (AMD EPYC).", "Together these used 671 vCPU-hours."]}}